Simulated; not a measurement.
{"film": "MoSi2", "face": "hexagonal MoSi₂(10-11)", "precursor": "Mo(N(CH3)2)4", "co_reactants": ["SiH3N(CH3)2"], "about": "A calculated cycle of thermal atomic layer deposition (ALD), in growth on one face of the film itself, so it says nothing of nucleation on another material. Its values are calculated, and use a measurement only where they say so. The precursor and the process may never have been tried, and volatility wasn't calculated. * marks an adsorbed species, (g) a gas and (s) a solid. Formulas show which atoms are joined, and no multiple bonds.", "caveat": "In rev-vdW-DF2's tests of this slab with Cl, CO and an adatom, a finer k-mesh than the energies' moved an energy of adsorption by up to 0.02 eV (1.5%), a wider cell (where the site was the same) by 0.02 eV (1.3%), and more held layers by 0.03 eV (2.0%), where the percentages are of those energies' mean size. The solid MoSi2 of a cycle's reactions is the usual form, against which this one's static energy is +0.028 eV an atom in rev-vdW-DF2. The film is taken to be this form of the crystal, though it may grow in another, or be amorphous.", "series": ["Thermal ALD on hexagonal MoSi₂(10-11) with SiH3N(CH3)2, in which the metal's precursor changes", "Thermal ALD on hexagonal MoSi₂(10-11) from Mo(N(CH3)2)4, in which the co-reactant changes", "Thermal ALD from Mo(N(CH3)2)4 and SiH3N(CH3)2, in which the film or its face changes"], "conditions": "Mo(N(CH3)2)4 at 10 Pa for 2 s, then SiH3N(CH3)2 at 100 Pa for 10 s, each followed by 5 s in vacuum.", "method": {"slab": "The slab was cut from the crystal at rev-vdW-DF2's lattice (a = 4.612, c = 6.600 Å), and is 6.8 Å thick, with its lowest 45% of atoms held and Si outermost. In rev-vdW-DF2 it had the lowest surface energy, by only 0.7%, of 24 endings of 6 low-index faces that aren't polar, each in its smallest cell, at chemical potentials midway between those of the film's equilibria with its two neighbouring solids.", "dft": "Plane-wave PAW DFT in our DFT code. Each adsorbed fragment and each step was calculated alone on a slab about 11 to 14 Å wide. Learned potentials proposed poses and paths, and rev-vdW-DF2 gave the structures and the adsorbates' harmonic vibrations. r²SCAN+rVV10, optB88-vdW and RPBE are single points on those. optB88-vdW is close kin to rev-vdW-DF2, so their agreement shows little. RPBE has no dispersion, and can leave a molecule unbound on those structures, which acts as a false barrier to its landing, so its kinetics means little for bulky precursors.", "network": "The steps were listed by rule: the loss of each ligand, the scissions of small fragments, chosen transfers of H and of ligands, and the ways to volatile products. A step outside that list may be faster. A metal complex or silane that any of our cycles doses is taken only in the pose in which it lands, even where a step makes it on the face. Some have a form that is lower by 0.2 to about 2 eV, so such a step can be far too slow. A larger ligand breaks down only by the one or two routes that a rough search with the learned potential PET-MAD found easiest, and takes H in one order. That choice matters: for one Ru precursor, adding other cycles' carbon fragments cut the growth 7 to 600 times, and the precursor's own deposition thousands of times.", "rates": "Harmonic transition-state theory, on the adsorbates' own modes less a saddle's lowest, with those under 50 cm⁻¹ raised to that, and ideal gases with their full entropy. There's no tunnelling, and equivalent paths count once. Diffusion and a molecule's landing in its adsorbed state are assumed to have no barrier. An atom joins or leaves a solid, with no barrier, as a bare adatom. On a flat face a lone one usually lies well above the solid, so the last ligand may leave more easily at a real step or island. A metal atom can also do so with one of the face's O, as at a kink, and in a further run with one halogen. Either can give etching, which may or may not be real. Where DFT's layers of a compound film's own elements, or of Al or Zn, gather into islands, atoms also pass straight between those and the solids, which can speed etching as well as growth, though a step's values are a lone adatom's. Other atoms first have to leave theirs.", "simulation": "Our own mean-field rate equations, with 15 sites a nm² and nothing fitted to measurements, ran from the clean face for up to 100 cycles. Residues can go on building up for thousands, so even a growth that isn't marked as still changing may later fall, or stop. By-products never return, one with a metal, Si or B but no C or H leaves no faster than its vapour pressure in that functional allows (where it isn't also a reactant, and the calculated solids and 100 Pa of O2 can make it up; RPBE's is often many powers of ten above the others', and can give false etching), and the face keeps its structure. In a cycle, residues stay on top and block the face, and a solid that their chemical potentials favour is only noted. The precursor was also run by itself, on the steps that all its cycles on this face share, and once more with its metal's carbides, nitrides, oxides and phosphides free to grow and one atomic layer of the film within reach. Any carbon of its own can also become graphite, with no barrier, in a third such run, and in no other. In those three its own O, and its N except on a nitride, are crowded as its other fragments are. No other solid has a surface of its own, so the model can miss the growth of an oxide that ends a real window. The cycles ended sooner only where they repeated exactly, or were very slow to integrate. Any others are marked as still changing if their deposit varied by over 5% plus 0.005 atoms a nm² in the last 30, unless they swing. A swing's mean can depend on the time steps. The metal and each calculated compound of the film's two elements can grow, with no barrier to nucleation or to mixing, though a bare metal atom reaches a compound only through its pure solid, and one atomic layer of the earlier film can react in each cycle, or in the whole of a reactant's run by itself. Many windows rest on that depth. Si or B that nothing takes up stays adsorbed, so its dose limits itself by assumption. Bare foreign adatoms that are under 1e-20 a site name no solid, unless the face also holds islands of them, or bare carbon chains.", "crowding": "A fragment's binding weakens as in DFT's layers of it, or of one with the same two or more atoms other than H, and steeply beyond the densest, which a small cell can make too sharp for a large ligand. Any other, and NH3, is raised by the layer's spreading pressure times its van der Waals footprint, and if it's volatile by at most its binding. Any attraction in DFT's layers is left out, unless single atoms gather into islands. A gas with a calculated vapour pressure counts as volatile above 1e-4 Pa, a sharp switch that can itself start or stop the growth. Only this cycle's own layers lend their curves, so another cycle on this face may crowd the same fragment differently. A molecule that may lie on top of the layer takes almost no room, so one that evaporates slowly can pile up past a layer. A metal complex's saddle is raised as its reactants are, and any other by the mean of its two sides. There are no hydrogen bonds between unlike species, so NH3 and H2O are hindered too much. In 5678 of our rev-vdW-DF2 calculations of a fragment or a saddle in a layer of another, made after this rule was chosen, the mean rise was 0.52 eV, and 0.80 eV by this rule, whose mean error was 0.50 eV (77% of the rises' mean size). 40% of those layers were of O, CO, Cl or F, and 75% on pure metals. A full layer can jam, since a step's products need their whole size in it, which can give a false lack of growth. Growth can be very sensitive to those sizes: making one residue 7% smaller cut one cycle's a hundredfold, and giving fragments that differ only in H their own sizes, in place of one, moved some onsets by over 200 K, in several functionals alike. The model also assumes that H crowds only H, that bare metal atoms crowd only each other, that a co-reactant's own O, N, halogen, Si, B, Al or Zn species crowd only each other (but for O beside a halide or oxide precursor), and that all the rest crowd each other. In DFT's layers those groups do crowd each other. The assumption stands in for a real layer's defects and for reactions on top of it, so the groups' amounts can add up to more than a real face holds. One further run has a single group. Where a layer was calculated in two cells, and its lone fragment binds more strongly in the wider one than in the narrower, that gain is left out, as is any smaller repulsion."}, "checks_against_measurements": ["This model missed our pass mark against published processes (70% of each outcome right, and temperatures within 50 K, better than guessing their median and 75% in order). So did an earlier version, whose cases guided its changes. It ran at its own doses, on flat faces, and is fitted to no case, but wasn't built blind to any. Growth counted, self-limited or not, at any temperature that the paper tried, unless one foreign solid stayed favoured. The figures are rev-vdW-DF2's. Its new cases are too few for a pass. Of 6 processes that grew the metal, it grew it in 3, but all of those are just old cases with one more dose. In 6 that grew an oxide or a nitride, it grew no metal, but nothing else either. Many of the published ones are only upper bounds, and one is disputed. On the old cases, which are no test of the changes, it grew the metal in 19 of the 24 that did (RPBE in 4, and rev-vdW-DF2 in 2 if every adsorbate crowds every other), and wrongly in 3 of the 11 that didn't. It was off by 78 K (16%; +58 K) in 18 lowest reported temperatures of growth, against 47 K for guessing, and by 267 K (50%; +255 K) in 8 of decomposition, or 126 K (24%; +37 K) with graphite, against 86 K. Temperatures outside 50 to 650 °C count as those ends, and without graphite 9 of the 15 precursors didn't decompose below 650 °C. Most of the processes that grew the metal burn the ligands of Ru, Rh or Ir, and none confirms the model's growth from a chloride, or of a silicide or an aluminide.", "The model also missed our pass mark on published processes for Co, Cu, Ni, Pt, W and four nitrides, with no silicide or aluminide among them. They were listed beforehand, but the model was then changed after runs on closely related cycles, and a few weren't calculated. In rev-vdW-DF2 it grew the metal in 13 of 15 that did (7 if every adsorbate crowds every other, and 4 in RPBE), though two of those were only a Cu precursor's own decomposition. The count stayed at 13 until more of nitrogen's steps were added, which made it 14, but that came after these results had been seen, so the gain is no test. It grew the metal in just 2 of 12 more that had been set aside as poorer tests. It grew a conducting nitride in 2 of 10 that did, and only from 450 °C. Of 28 that gave an oxide, another nitride or nothing, it wrongly grew the conductor in 11 (4 with that crowding), and nothing in 14. With O₂ or O₃ as the only co-reactant, all 12 processes of Co, Cu, Ni and W really gave oxides, but it gave the metal in 7. It was off by a mean 122 K (23% of the absolute temperature; +89 K with its sign) in 11 lowest reported temperatures of growth, most of all on the nitrides, against 79 K for guessing their median. In 11 temperatures of decomposition, many only bounds and none on Cu or Ni, it was off by 264 K (51%; +264 K), or 135 K (26%; +84 K) with graphite, against 66 K. Those figures count as 650 °C the 2 that didn't grow below that, and the 7 that didn't decompose (1 with graphite).", "Against the tabulated enthalpies of 26 whole reactions of 12 precursors (halides, carbonyls and RuO₄), for each molecule of precursor, the mean absolute error was 1.57 eV (47% of the mean size) in rev-vdW-DF2, 1.59 (47%) in r²SCAN+rVV10, 1.94 (57%) in optB88-vdW and 1.76 (52%) in RPBE. Every one was too far uphill in every method, so the methods' spread doesn't show this error. VASP repeated three of them in all but RPBE, and was a further 0.05 to 0.36 eV uphill (2% to 13% of the error). In rev-vdW-DF2, 93 differences between them of over 0.3 eV (5.1 on average) were 15% off, and 95% had the right sign. So rev-vdW-DF2 missed our pass mark (0.5 eV and 15%). For 3 that burn two precursors' ligands, the mean absolute error was 5.53 eV (8.9% of the mean size) in rev-vdW-DF2, 4.46 (7.1%) in r²SCAN+rVV10, 5.67 (9.1%) in optB88-vdW and 4.88 (7.8%) in RPBE. So rev-vdW-DF2 missed our pass mark (the same).", "Against 15 barriers of small molecules on Ru, Rh, Ir and NiAl, derived from measurements (three are those of functionals that match molecular beams, one of them RPBE), the mean absolute error was 0.41 eV (46% of the mean size) in rev-vdW-DF2, 0.50 (55%) in r²SCAN+rVV10, 0.35 (39%) in optB88-vdW and 0.16 (18%) in RPBE. On average rev-vdW-DF2 put the 7 from the gas 0.56 eV (77%) too low, the 5 splittings on the surface 0.29 eV (31%) too low and the 3 recombinations 0.28 eV (22%) too high. In rev-vdW-DF2, 29 differences between them of over 0.2 eV (0.87 on average) were 58% off, and 86% had the right sign. So rev-vdW-DF2 missed our pass mark (0.2 eV and 25%, with differences under 50% off and 85% right in sign). RPBE met it. Trends between faces are barely tested. No measured case had a halogen, a precursor or a large ligand, or was on Mo or a silicide.", "Against 9 binding energies of H, O and small molecules on Ru, Rh and Ir, derived from measurements, the mean absolute error was 0.33 eV (29% of the mean size) in rev-vdW-DF2, 0.49 (43%) in r²SCAN+rVV10, 0.33 (29%) in optB88-vdW and 0.29 (25%) in RPBE. In rev-vdW-DF2, all of them were too strong. RPBE's error is mostly that of NH₃ and two alkanes, which it binds too weakly or not at all. In rev-vdW-DF2, 7 differences between them of over 0.2 eV (0.61 on average) were 25% off, and 100% had the right sign. So rev-vdW-DF2 missed our pass mark (0.2 eV and 25%, with differences under 50% off and 85% right in sign). Trends between faces are barely tested. No measured case had a halogen, a precursor or a large ligand, or was on Mo or a compound."], "this_network": {"fragments": 55, "steps": {"with a saddle": 81, "with no saddle on their lowest proposed path": 4, "with an estimated top": 4}, "layers": 16}, "how_steps_are_given": "All are for the bare face, and count from reactants that lie apart, so crowding changes them. A rate is the constant times each reactant's coverage, and a landing's is for one site at its dose's pressure. The lists of fastest steps rank only scissions, chosen transfers and desorption, and not additions or most other reverse steps, which may be faster.", "cycle": {"simulation": "rev-vdW-DF2's at 50 °C", "outcome": "self-limited growth, off the film's composition", "its last cycle's balance for each Mo atom, to two figures, without traces but with side reactions, which an endless supply of gas can make huge": "Mo(N(CH3)2)4(g) + 0.39 SiH3N(CH3)2(g) → 0.04 Mo5Si3(s) + 0.27 Mo3Si(s) + 2.7 HN(CH3)2(g) + 1.7 CH3NCH2(g) + 0.099 H2(g)", "route": "One closed route along that cycle's net flows, for one unit of Mo3Si. Others run beside it, so its net reaction needn't be the balance.", "net": {"reaction": "3 Mo(N(CH3)2)4(g) + SiH3N(CH3)2(g) → Mo3Si(s) + 8 HN(CH3)2(g) + 5 CH3NCH2(g)", "electronic energy, and free energy at 200, 300 and 400 °C with each gas at 1 bar, in eV": {"rev-vdW-DF2": [0.0, -6.76, -8.13, -9.48], "r²SCAN+rVV10": [0.24, -6.52, -7.89, -9.24], "optB88-vdW": [1.01, -5.74, -7.11, -8.47], "RPBE": [-2.04, -8.8, -10.17, -11.53]}, "by_other_methods": {"about": "Enthalpy at 298 K, partly from measurement. The gases and the solid's free atoms are in each method, in Gaussians, with rev-vdW-DF2's vibrations. It has no spin–orbit coupling, whose lowering of a heavy atom would put deposition further downhill. No rate or simulation uses it. Against the tabulated enthalpies of 12 reductions of gaseous halides and oxides by H₂, the mean absolute error was 0.46 eV (20% of the mean size) in ωB97M-V, 0.55 (23%) in ωB97M(2) and 0.35 (15%) in CCSD(T). So ωB97M-V missed our pass mark (0.5 eV and 15%). On the 26 reactions by which the slabs' methods were checked, the mean absolute error was 0.72 eV (21% of the mean size) in ωB97M-V, 0.85 (25%) in ωB97M(2) and 0.32 (9.4%) in CCSD(T). On the 3 that burn ligands, the mean absolute error was 1.68 eV (2.7% of the mean size) in ωB97M-V, 1.68 (2.7%) in ωB97M(2) and 0.32 (2.1%) in CCSD(T) (on the 1 that gave a value). No scored case had Rh or Ir.", "enthalpy_at_25_°C_eV": {"CCSD(T)": -2.39, "ωB97M-V": -2.99, "ωB97M(2)": -1.64}}}, "doses": [{"dose": "Mo(N(CH3)2)4", "sum": "3/5 Mo5Si3(s) + 3 Mo(N(CH3)2)4(g) → Mo3Si(s) + 3 Mo(N(CH3)2)* + 4/5 SiHN(CH3)2* + 16/5 HN(CH3)2(g) + 5 CH3NCH2(g) + H*", "steps": [{"step": "Mo(N(CH3)2)4(g) → Mo(N(CH3)2)4*", "times": "3", "rev-vdW-DF2": [-2.5, 0.0, 3.7, 3.6, 3.6], "r²SCAN+rVV10": [-2.89, 0.0, 3.7, 3.6, 3.6], "optB88-vdW": [-2.49, 0.0, 3.7, 3.6, 3.6], "RPBE": [0.35, 0.35, -12.0, -11.0, -10.2]}, {"step": "Mo(N(CH3)2)4* → Mo(N(CH3)2)3* + N(CH3)2*", "times": "3", "note": "In DFT further bonds parted beyond its top.", "rev-vdW-DF2": [-1.49, 0.11, 12.0, 12.1, 12.3], "r²SCAN+rVV10": [-1.71, 0.1, 12.1, 12.2, 12.4], "optB88-vdW": [-1.37, 0.11, 11.9, 12.1, 12.2], "RPBE": [-1.63, 0.03, 12.9, 12.9, 12.9], "bonds_at_the_saddle": "Mo–N 2.98 Å", "log10_prefactor": 13.1}, {"step": "Mo(N(CH3)2)3* → Mo(N(CH3)2)2* + N(CH3)2*", "times": "3", "rev-vdW-DF2": [-1.12, 0.07, 11.9, 12.0, 12.1], "r²SCAN+rVV10": [-0.97, 0.12, 11.4, 11.6, 11.8], "optB88-vdW": [-1.09, 0.06, 12.0, 12.1, 12.2], "RPBE": [-1.15, 0.0, 13.0, 13.1, 13.1], "bonds_at_the_saddle": "Mo–N 2.87 Å", "log10_prefactor": 12.6}, {"step": "3/4 Mo5Si3(s) → 5/4 Mo3Si(s) + Si*", "times": "4/5", "reaction_energy_eV": {"rev-vdW-DF2": 0.33, "r²SCAN+rVV10": 0.32, "optB88-vdW": 0.31, "RPBE": 0.36}}, {"step": "N(CH3)2* + Si* → SiN(CH3)2*", "times": "4/5", "rev-vdW-DF2": [-0.02, 0.78, 4.8, 6.2, 7.3], "r²SCAN+rVV10": [0.04, 0.93, 3.2, 5.0, 6.2], "optB88-vdW": [-0.05, 0.78, 4.8, 6.2, 7.3], "RPBE": [-0.21, 0.75, 5.1, 6.5, 7.5], "bonds_at_the_saddle": "N–Si 2.47 Å", "log10_prefactor": 13.1}, {"step": "Mo(N(CH3)2)2* → Mo(CH3NCH2)(N(CH3)2)* + H*", "times": "5", "rev-vdW-DF2": [-0.02, 0.88, 5.0, 6.4, 7.5], "r²SCAN+rVV10": [-0.13, 0.85, 5.4, 6.7, 7.7], "optB88-vdW": [0.02, 0.99, 3.9, 5.5, 6.7], "RPBE": [-0.12, 0.77, 6.2, 7.4, 8.3], "bonds_at_the_saddle": "C–H 1.57 Å", "log10_prefactor": 14.2}, {"step": "Mo(CH3NCH2)(N(CH3)2)* → Mo(N(CH3)2)* + CH3NCH2*", "times": "5", "note": "Its top isn't a converged saddle, but is held where a learned potential's was.", "rev-vdW-DF2": [-0.33, 0.18, 10.7, 11.0, 11.2], "r²SCAN+rVV10": [-0.5, 0.11, 11.4, 11.6, 11.7], "optB88-vdW": [-0.38, 0.14, 11.2, 11.4, 11.5], "RPBE": [-0.31, 0.08, 11.7, 11.8, 11.9], "log10_prefactor": 12.6}, {"step": "SiN(CH3)2* + H* → SiHN(CH3)2*", "times": "4/5", "rev-vdW-DF2": [0.24, 1.11, 0.7, 2.7, 4.1], "r²SCAN+rVV10": [0.34, 1.33, -1.6, 0.8, 2.5], "optB88-vdW": [0.25, 1.16, 0.2, 2.3, 3.8], "RPBE": [0.51, 1.36, -1.9, 0.5, 2.3], "bonds_at_the_saddle": "Si–H 1.92 Å", "log10_prefactor": 12.5}, {"step": "Mo(N(CH3)2)* + N(CH3)2* → Mo(N(CH3)2)2*", "times": "2", "note": "Its top isn't a converged saddle, but is held where a learned potential's was.", "rev-vdW-DF2": [0.24, 0.66, 5.4, 6.6, 7.5], "r²SCAN+rVV10": [0.42, 0.81, 3.8, 5.3, 6.4], "optB88-vdW": [0.2, 0.61, 6.0, 7.1, 7.9], "RPBE": [0.55, 0.77, 4.3, 5.7, 6.7], "log10_prefactor": 12.5}, {"step": "N(CH3)2* + H* → HN(CH3)2*", "times": "16/5", "rev-vdW-DF2": [0.26, 1.16, 1.7, 3.8, 5.3], "r²SCAN+rVV10": [0.35, 1.31, 0.1, 2.5, 4.2], "optB88-vdW": [0.25, 1.15, 1.8, 3.9, 5.4], "RPBE": [0.13, 0.99, 3.6, 5.3, 6.6], "bonds_at_the_saddle": "N–H 1.44 Å", "log10_prefactor": 14.0}, {"step": "HN(CH3)2* → HN(CH3)2(g)", "times": "16/5", "rev-vdW-DF2": [1.27, 1.27, 4.7, 6.8, 8.3], "r²SCAN+rVV10": [1.4, 1.4, 3.4, 5.7, 7.4], "optB88-vdW": [1.28, 1.28, 4.6, 6.8, 8.2], "RPBE": [0.43, 0.43, 13.0, 13.1, 13.1], "log10_prefactor": 18.0}, {"step": "CH3NCH2* → CH3NCH2(g)", "times": "5", "rev-vdW-DF2": [1.97, 1.97, -1.7, 1.8, 4.2], "r²SCAN+rVV10": [2.22, 2.22, -4.4, -0.5, 2.3], "optB88-vdW": [1.99, 1.99, -1.9, 1.6, 4.1], "RPBE": [0.94, 0.94, 9.3, 10.8, 11.9], "log10_prefactor": 19.1}]}, {"dose": "SiH3N(CH3)2", "sum": "3 Mo(N(CH3)2)* + SiH3N(CH3)2(g) + 4/5 SiHN(CH3)2* + H* → 3/5 Mo5Si3(s) + 24/5 HN(CH3)2(g)", "steps": [{"step": "SiH3N(CH3)2(g) → SiH3N(CH3)2*", "rev-vdW-DF2": [-0.7, 0.0, 5.0, 4.9, 4.9], "r²SCAN+rVV10": [-0.74, 0.0, 5.0, 4.9, 4.9], "optB88-vdW": [-0.76, 0.0, 5.0, 4.9, 4.9], "RPBE": [0.27, 0.27, -3.2, -2.4, -1.8]}, {"step": "SiH3N(CH3)2* → N(CH3)2* + SiH3*", "rev-vdW-DF2": [-0.91, 0.47, 7.1, 7.9, 8.5], "r²SCAN+rVV10": [-1.11, 0.39, 7.9, 8.6, 9.1], "optB88-vdW": [-0.74, 0.54, 6.3, 7.3, 8.0], "RPBE": [-0.73, 0.54, 6.3, 7.3, 8.0], "bonds_at_the_saddle": "N–Si 2.00 Å", "log10_prefactor": 12.0}, {"step": "Mo(N(CH3)2)* → Mo* + N(CH3)2*", "times": "3", "rev-vdW-DF2": [0.43, 0.83, 3.0, 4.6, 5.7], "r²SCAN+rVV10": [0.62, 0.86, 2.7, 4.3, 5.5], "optB88-vdW": [0.43, 0.82, 3.2, 4.7, 5.8], "RPBE": [0.76, 1.03, 0.9, 2.8, 4.2], "bonds_at_the_saddle": "Mo–N 3.19 Å", "log10_prefactor": 11.9}, {"step": "SiH3* → SiH2* + H*", "rev-vdW-DF2": [-0.45, 0.0, 12.7, 12.7, 12.7], "r²SCAN+rVV10": [-0.49, 0.0, 12.7, 12.7, 12.7], "optB88-vdW": [-0.33, 0.01, 12.7, 12.7, 12.7], "RPBE": [-0.4, 0.0, 12.7, 12.7, 12.7], "bonds_at_the_saddle": "Si–H 1.77 Å", "log10_prefactor": 12.7}, {"step": "Mo* → Mo(s)", "times": "3", "reaction_energy_eV": {"rev-vdW-DF2": -1.06, "r²SCAN+rVV10": -1.18, "optB88-vdW": -0.98, "RPBE": -0.94}}, {"step": "SiH2* → SiH* + H*", "times": "9/5", "note": "Its lowest proposed path had no saddle. Any further barrier is the height of a pose on that path over the lowest one.", "rev-vdW-DF2": [-0.53, 0.01, 12.9, 13.0, 13.1], "r²SCAN+rVV10": [-0.62, 0.01, 12.9, 13.0, 13.1], "optB88-vdW": [-0.54, 0.02, 12.8, 12.9, 13.0], "RPBE": [-0.53, 0.0, 13.0, 13.1, 13.1], "log10_prefactor": 13.1}, {"step": "SiH* → Si* + H*", "times": "9/5", "rev-vdW-DF2": [-0.17, 0.6, 7.2, 8.2, 9.0], "r²SCAN+rVV10": [-0.27, 0.7, 6.1, 7.4, 8.2], "optB88-vdW": [-0.17, 0.62, 7.0, 8.0, 8.8], "RPBE": [-0.13, 0.63, 6.9, 8.0, 8.8], "bonds_at_the_saddle": "Si–H 1.64 Å", "log10_prefactor": 13.5}, {"step": "SiHN(CH3)2* + H* → SiH2N(CH3)2*", "times": "4/5", "rev-vdW-DF2": [0.53, 0.57, 7.3, 8.4, 9.2], "r²SCAN+rVV10": [0.56, 0.62, 7.1, 8.2, 9.1], "optB88-vdW": [0.51, 0.56, 7.6, 8.7, 9.4], "RPBE": [0.51, 0.54, 7.6, 8.6, 9.4], "bonds_at_the_saddle": "Si–H 2.15 Å", "log10_prefactor": 13.5}, {"step": "SiH2N(CH3)2* → N(CH3)2* + SiH2*", "times": "4/5", "note": "In DFT further bonds parted beyond its top.", "rev-vdW-DF2": [-0.05, 0.37, 9.5, 10.1, 10.5], "r²SCAN+rVV10": [-0.05, 0.47, 8.4, 9.2, 9.7], "optB88-vdW": [0.0, 0.36, 9.6, 10.2, 10.6], "RPBE": [-0.15, 0.39, 9.3, 9.9, 10.4], "bonds_at_the_saddle": "N–Si 2.59 Å", "log10_prefactor": 13.3}, {"step": "N(CH3)2* + H* → HN(CH3)2*", "times": "24/5", "values": "as above"}, {"step": "HN(CH3)2* → HN(CH3)2(g)", "times": "24/5", "values": "as above"}, {"step": "3 Mo(s) + Si* → Mo3Si(s)", "reaction_energy_eV": {"rev-vdW-DF2": -0.83, "r²SCAN+rVV10": -0.93, "optB88-vdW": -0.74, "RPBE": -0.85}}, {"step": "5/4 Mo3Si(s) + Si* → 3/4 Mo5Si3(s)", "times": "4/5", "reaction_energy_eV": {"rev-vdW-DF2": -0.33, "r²SCAN+rVV10": -0.32, "optB88-vdW": -0.31, "RPBE": -0.36}}]}]}, "competing_reactions": {"fastest_steps_of_each_reactant_and_ligand": {"Mo(N(CH3)2)4*": [{"step": "Mo(N(CH3)2)4* → Mo(N(CH3)2)3* + N(CH3)2*", "values": "as above"}, {"step": "Mo(N(CH3)2)4* + H* → Mo(N(CH3)2)3* + HN(CH3)2*", "note": "Its top isn't a converged saddle, but is held where a learned potential's was. In DFT further bonds parted beyond its top.", "rev-vdW-DF2": [-1.23, 1.03, 5.1, 6.9, 8.2], "r²SCAN+rVV10": [-1.36, 1.28, 2.4, 4.7, 6.3], "optB88-vdW": [-1.12, 1.02, 5.1, 6.9, 8.2], "RPBE": [-1.5, 0.96, 5.9, 7.5, 8.7], "log10_prefactor": 15.9}, {"step": "Mo(N(CH3)2)4* → Mo(CH3NCH2)(N(CH3)2)3* + H*", "rev-vdW-DF2": [-0.44, 1.08, 4.8, 6.6, 7.8], "r²SCAN+rVV10": [-0.62, 1.26, 2.9, 4.9, 6.4], "optB88-vdW": [-0.39, 0.97, 6.0, 7.5, 8.6], "RPBE": [-0.34, 0.69, 8.9, 10.0, 10.7], "bonds_at_the_saddle": "C–H 1.71 Å", "log10_prefactor": 16.0}, {"step": "Mo(N(CH3)2)4* → Mo(N(CH3)2)4(g)", "rev-vdW-DF2": [2.5, 2.5, -1.8, 2.5, 5.6], "r²SCAN+rVV10": [2.89, 2.89, -5.9, -0.8, 2.7], "optB88-vdW": [2.49, 2.49, -1.6, 2.7, 5.7], "RPBE": [-0.35, 0.0, 13.0, 13.1, 13.1], "log10_prefactor": 24.6}], "SiH3N(CH3)2*": [{"step": "SiH3N(CH3)2* → SiH3N(CH3)2(g)", "rev-vdW-DF2": [0.7, 0.7, 10.7, 11.8, 12.6], "r²SCAN+rVV10": [0.74, 0.74, 10.3, 11.5, 12.3], "optB88-vdW": [0.76, 0.76, 10.1, 11.3, 12.1], "RPBE": [-0.27, 0.0, 13.0, 13.1, 13.1], "log10_prefactor": 18.0}, {"step": "SiH3N(CH3)2* → N(CH3)2* + SiH3*", "values": "as above"}, {"step": "SiH3N(CH3)2* → SiH2N(CH3)2* + H*", "rev-vdW-DF2": [-1.31, 6.1, 6.9, 7.6], "r²SCAN+rVV10": [-1.55, 0.44, 6.9, 7.6, 8.2], "optB88-vdW": [-1.08, 0.63, 4.9, 6.0, 6.7], "RPBE": [-0.98, 0.7, 4.2, 5.4, 6.2], "bonds_at_the_saddle": "Si–H 1.56 Å", "log10_prefactor": 11.5}], "N(CH3)2*": [{"step": "N(CH3)2* → CH3NCH2* + H*", "rev-vdW-DF2": [-0.11, 1.08, 3.0, 4.8, 6.0], "r²SCAN+rVV10": [-0.21, 1.1, 2.9, 4.7, 5.9], "optB88-vdW": [-0.16, 1.04, 3.5, 5.2, 6.4], "RPBE": [0.12, 1.12, 2.7, 4.5, 5.8], "bonds_at_the_saddle": "C–H 1.63 Å", "log10_prefactor": 14.3}]}, "the_precursor_alone": {"about": "One dose and purge of the precursor on the clean face at 400 °C, in rev-vdW-DF2's simulation.", "gases_given_off_less_taken_up_per_nm2": {"CH3NCH2(g)": 66000, "HN(CH3)2(g)": 53000, "C2H4(g)": 97, "NH3(g)": 75, "HCN(g)": 45}, "left_on_each_nm2": {"N*": 5.8, "C*": 0.085}, "one_of_its_routes": "Mo(N(CH3)2)4(g) → Mo(s) + 2 HN(CH3)2(g) + 2 CH3NCH2(g)", "steps": [{"step": "Mo(N(CH3)2)4(g) → Mo(N(CH3)2)4*", "values": "as above"}, {"step": "Mo(N(CH3)2)4* → Mo(N(CH3)2)3* + N(CH3)2*", "values": "as above"}, {"step": "Mo(N(CH3)2)3* → Mo(N(CH3)2)2* + N(CH3)2*", "values": "as above"}, {"step": "Mo(N(CH3)2)2* → Mo(CH3NCH2)(N(CH3)2)* + H*", "values": "as above"}, {"step": "Mo(CH3NCH2)(N(CH3)2)* → Mo(N(CH3)2)* + CH3NCH2*", "values": "as above"}, {"step": "Mo(N(CH3)2)* → Mo* + N(CH3)2*", "values": "as above"}, {"step": "N(CH3)2* → CH3NCH2* + H*", "values": "as above"}, {"step": "N(CH3)2* + H* → HN(CH3)2*", "times": "2", "values": "as above"}, {"step": "HN(CH3)2* → HN(CH3)2(g)", "times": "2", "values": "as above"}, {"step": "CH3NCH2* → CH3NCH2(g)", "times": "2", "values": "as above"}, {"step": "Mo* → Mo(s)", "values": "as above"}]}, "by_thermodynamics": {"Mo(N(CH3)2)4": {"reaction": "3/2 MoSi2(s) + Mo(N(CH3)2)4(g) → Si3N4(s) + 5/2 MoC(s) + H2(g) + 11/2 CH4(g)", "electronic energy, and free energy at 200, 300 and 400 °C with each gas at 1 bar, in eV": {"rev-vdW-DF2": [-10.64, -14.17, -14.76, -15.35], "r²SCAN+rVV10": [-11.42, -14.95, -15.54, -16.13], "optB88-vdW": [-11.18, -14.71, -15.3, -15.88], "RPBE": [-9.07, -12.6, -13.19, -13.77]}}, "SiH3N(CH3)2": {"reaction": "SiH3N(CH3)2(g) → 1/4 Si3N4(s) + 1/4 SiC(s) + H2(g) + 7/4 CH4(g)", "electronic energy, and free energy at 200, 300 and 400 °C with each gas at 1 bar, in eV": {"rev-vdW-DF2": [-2.97, -3.84, -4.0, -4.16], "r²SCAN+rVV10": [-3.24, -4.11, -4.27, -4.43], "optB88-vdW": [-3.0, -3.87, -4.04, -4.19], "RPBE": [-2.63, -3.5, -3.66, -3.82]}}}, "decomposition_in_the_gas": {"method": "Single points in Gaussian bases in our DFT code, on PBE0-D3(BJ) structures, for the single steps that a search with the learned potential OrbMol-v2 found likeliest. Saddles have transition-state theory's rates, and bonds that break without one a ceiling, from rejoining at every collision. The rates are for 10 Pa of the vapour in 100 Pa of N2, and are forward ones alone, so less is lost where the products rejoin. Surfaces, chains and routes of several steps aren't counted, and can be far faster. Against 5 measured rates of silanes' and aluminium alkyls' eliminations at high pressure, the rates were off by a mean factor of 18.1 in ωB97M-V, 19.8 in PBE0-D3(BJ) and 86.0 in r²SCAN-D4. As free-energy barriers, in ωB97M-V, 8 differences between them of over 0.2 eV (0.68 on average) were 29% off, and 100% had the right sign. So ωB97M-V missed our pass mark (tenfold, with differences under 50% off and 85% right in sign). No transition metal's rate was checked, nor the slowing at low pressure. These rates aren't in the simulation.", "Mo(N(CH3)2)4": {"fastest_at_400_°C": "Mo(N(CH3)2)4 → Mo(N(CH3)2)3(CH3N) + CH3", "log10 of a ceiling on the calculated channels' forward rate per second at 200, 300 and 400 °C": {"ωB97M-V": [-1.0, 2.5, 5.1], "PBE0-D3(BJ)": [0.7, 4.1, 6.2], "r²SCAN-D4": [4.8, 6.6, 6.8], "ωB97M(2)": [0.7, 4.1, 6.2]}}, "SiH3N(CH3)2": {"fastest_at_400_°C": "SiH3N(CH3)2 → SiHN(CH3)2 + H2", "log10 of the calculated channels' forward rate per second at 200, 300 and 400 °C": {"ωB97M-V": [-14.8, -9.8, -6.3], "PBE0-D3(BJ)": [-13.4, -8.7, -5.3], "r²SCAN-D4": [-12.9, -8.3, -4.9], "ωB97M(2)": [-15.8, -10.6, -7.0], "CCSD(T)": [-15.0, -10.0, -6.5]}}}}, "simulated_growth": {"about": "Simulated every 25 °C. Growth is the metal's atoms a nm² in the last cycle, and counts from 0.15. It's unlimited, as in chemical vapour deposition, if it's over 30 or if a dose of the precursor by itself still deposits over a quarter as much after 200 to 1,900 s of it, on the shared steps, which lack any traps or routes that this cycle's add. That deposit may then still be changing, by tenfold or more. What one reactant deposits otherwise is named at about that share, and etching is a net loss of the metal. Such rates assume an endless supply of gas. Self-limited growth needn't be saturated, since the cycle may clear the residues that stop a reactant by itself. A window is where growth is self-limited, the metal's share of the deposit is within 9 at.% of the film's, the precursor doesn't go on depositing with its residues, and no foreign solid is named. One is named only if it's favoured at the end of every dose (in unlimited growth, of the precursor's), among the elements and the incomplete set of compounds, nearly all binary, that were calculated. The face also has to hold over one atom a nm² of each of its foreign elements, even if only in whole ligands, so a solid may be favoured within a window too. Of several, the one that gains most for each of its atoms is named, though another may be more stable. All four functionals put every checked deposition from a halide, a carbonyl or RuO4 too far uphill, by about half of its enthalpy's mean size, so a lack of growth, or etching, may be false even where they agree.", "doubt": "Any metal from the precursor by itself grows at this compound face's rates, though it would soon cover the face, so such growth may be false. The precursor's carbon has no sink in the model's main runs, so any that stays shuts the face, and limits the growth by assumption. A lack of deposition by the precursor alone, or a window's upper end, is therefore no sign that it's stable. In the other limit, if its carbon can also become graphite with no barrier, which may be too easy, the precursor alone first goes on depositing at 50 °C in rev-vdW-DF2. Only bare C atoms and chains become graphite, so any other fragments can jam the face, and delay that by over 100 K. Near or below the simulated amounts of N*, DFT's layers rebuild the face or react, so their saturation is unsure, and a real face may go on reacting.", "rev-vdW-DF2": {"outcomes": {"50 °C": "self-limited growth, off the film's composition", "75 °C": "unlimited growth", "100 °C": "unlimited growth, with solid C favoured", "125 to 150 °C": "unlimited growth, off the film's composition, with solid MoC favoured", "175 to 325 °C": "unlimited growth, off the film's composition, with solid Mo2C favoured", "350 °C": "unlimited growth, off the film's composition, with solid MoC favoured", "375 to 600 °C": "unlimited growth, off the film's composition, with solid MoC favoured; the precursor by itself deposits more if its residues can form Mo2N", "625 °C": "unlimited growth, off the film's composition, with solid MoC favoured; the precursor by itself deposits more if its residues can form Mo2C", "650 °C": "unlimited growth, off the film's composition, with solid MoC favoured"}, "°C": [100, 150, 200, 250, 350, 400], "Mo in a cycle": [7.7, 77000]}, "r²SCAN+rVV10": {"outcomes": {"100 °C": "unlimited growth, off the film's composition", "125 to 175 °C": "unlimited growth, off the film's composition, with solid MoC favoured", "200 to 325 °C": "unlimited growth, off the film's composition", "350 to 375 °C": "unlimited growth, off the film's composition, with solid Mo2C favoured", "400 to 575 °C": "unlimited growth, off the film's composition, with solid MoC favoured", "600 to 650 °C": "unlimited growth, off the film's composition, with solid MoC favoured; the precursor by itself deposits more if its residues can form Mo2N"}, "°C": [100, 150, 200, 250, 350, 400], "Mo in a cycle": [75000]}, "optB88-vdW": {"outcomes": {"50 °C": "unlimited growth, off the film's composition", "75 °C": "unlimited growth, off the film's composition, with solid Si3N4 favoured", "100 to 175 °C": "unlimited growth, off the film's composition, with solid MoC favoured", "200 °C": "unlimited growth, off the film's composition, with solid C favoured", "225 °C": "unlimited growth, off the film's composition, with solid MoC favoured", "250 °C": "unlimited growth, off the film's composition, with solid Mo2C favoured", "275 to 625 °C": "unlimited growth, off the film's composition, with solid MoC favoured; the precursor by itself deposits more if its residues can form Mo2N", "650 °C": "unlimited growth, off the film's composition, with solid MoN favoured; the precursor by itself deposits more if its residues can form Mo2N"}, "°C": [100, 150, 200, 250, 350, 400], "Si in a cycle": [0], "still_changing_in_the_last_cycle": "175 to 200 °C"}, "RPBE": {"outcomes": {"50 to 650 °C": "no growth of MoSi2"}, "°C": [100, 150, 200, 250, 350, 400], "Mo in a cycle": [0, 0, 0, 0, 0, 0, 0], "Si in a cycle": [0, 0, 0, 0, 0, 0, 0], "Mo from the precursor alone, with no sink for its carbon": [0, 0, 0, 0, 0, 0, 0], "Mo from the precursor alone, if its residues can form solids, and its carbon graphite, with no barrier": [0, 0, 0, 0, 0, 0, 0], "C left in broken ligands by its first dose": [0, 0, 0, 0, 0, 0, 0], "at_400_°C_where_the_cycles_give_no_growth": {"left_on_each_nm2": {"Si*": 1.2}}}, "rev-vdW-DF2, if every adsorbate crowds every other": {"50 to 75 °C": "no growth of MoSi2", "100 to 150 °C": "unlimited growth, off the film's composition", "175 °C": "unlimited growth, off the film's composition, with solid MoC favoured", "200 °C": "unlimited growth, off the film's composition, with solid Mo2C favoured", "225 to 300 °C": "unlimited growth, off the film's composition", "325 °C": "unlimited growth, off the film's composition, with solid Mo2C favoured", "350 to 375 °C": "unlimited growth, off the film's composition, with solid MoC favoured", "400 to 475 °C": "unlimited growth, off the film's composition, with solid MoC favoured; the precursor by itself deposits more if its residues can form Mo2N", "500 to 600 °C": "unlimited growth, off the film's composition, with solid Mo2N favoured; the precursor by itself deposits more if its residues can form Mo2N", "625 to 650 °C": "unlimited growth, off the film's composition, with solid Mo2N favoured; the precursor by itself deposits more if its residues can form Mo2C"}}, "one_simulated_cycle": {"about": "Cycle 100 of rev-vdW-DF2's simulation at 50 °C, on each nm². Only the largest amounts are given.", "doses": [{"dose": "Mo(N(CH3)2)4", "gases_given_off_less_taken_up": {"CH3NCH2(g)": 2.9, "Mo(N(CH3)2)4(g)": -1.7, "HN(CH3)2(g)": 1.6, "H2(g)": 0.14}, "left_after_its_purge": {"SiHN(CH3)2*": 1.6, "Mo(N(CH3)2)*": 1.1, "SiN(CH3)2*": 1.1, "Mo(N(CH3)2)2*": 0.89, "N(CH3)2*": 0.8}, "change_in_solids": {"Mo3Si(s)": 0.72, "Mo5Si3(s)": -0.44, "Mo(s)": 0.31}}, {"dose": "SiH3N(CH3)2", "gases_given_off_less_taken_up": {"HN(CH3)2(g)": 2.8, "H2(g)": 0.027}, "left_after_its_purge": {"SiN(CH3)2*": 1.1, "SiHN(CH3)2*": 0.98, "Mo(N(CH3)2)*": 0.66}, "change_in_solids": {"Mo5Si3(s)": 0.5, "Mo(s)": -0.31, "Mo3Si(s)": -0.28}}]}, "simulated_window_up_to_400_°C": {"rev-vdW-DF2": "none", "r²SCAN+rVV10": "none", "optB88-vdW": "none", "RPBE": "none", "agreement": "No functional has one.", "rev-vdW-DF2, if every adsorbate crowds every other": "none", "self-limited growth, without the window's other conditions": {"rev-vdW-DF2": "50 °C", "r²SCAN+rVV10": "none", "optB88-vdW": "none", "RPBE": "none"}}}